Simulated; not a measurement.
{"formula": "HfCu5Zn7", "space_group": "Imm2", "property": "plasma frequency and Fermi velocity", "method": {"name": "r²SCAN", "program": "The DFT code and BoltzTraP2 26.3.1", "known_error": "In our tests on 28 metals, its plasma frequencies missed the measured ones by 13% in the median and were mostly too high, most of all in the magnets Fe and FeSn, at 1.7 and 2.6 times the measured."}, "notes": ["BoltzTraP2 interpolated the bands from 4508 irreducible k-points. The sums over the Fermi surface are at 300 K, without spin–orbit coupling. The plasma frequency is Drude's, unscreened. All electrons are taken to have one mean free path λ, which isn't calculated. Correlations that make electrons heavier are left out."], "structure": {"cell": {"a": 4.853, "b": 8.525, "c": 8.47}, "sites": [["Hf", "2a", 0, 0, 0], ["Cu", "2b", 0, 0.5, 0.2926], ["Cu", "8e", 0.2489, 0.2495, 0.7589], ["Zn", "2a", 0, 0, 0.3493], ["Zn", "2a", 0, 0, 0.6606], ["Zn", "2b", 0, 0.5, 0.7219], ["Zn", "4d", 0, 0.2935, 0.5062], ["Zn", "4d", 0, 0.3469, 0.0122]], "relaxed_in": "r²SCAN", "starting_structure": "a calculated one from the Alexandria database"}, "values": {"plasma_frequency_eV": 4.56, "rms_fermi_velocity_1e5_m_per_s": 5.01, "resistivity_times_mean_free_path_1e-16_ohm_m2": 12.8, "lowest_plasma_frequency_eV": 4.35, "highest_plasma_frequency_eV": 4.95, "resistivity_times_mean_free_path_along_best_axis_1e-16_ohm_m2": 11.7, "resistivity_times_mean_free_path_along_worst_axis_1e-16_ohm_m2": 13.5}, "ground_state": {"method": "r²SCAN", "program": "dft", "energy_above_hull_meV_per_atom": 20, "magnetic_order": "none"}, "notes_on_the_results": {"notes": ["The plasma frequency is 4.95 eV along a, 4.36 along c and 4.35 along b, with a root mean square of 4.56. On their own k-mesh, these sums have 0.43 states per eV and atom at the Fermi level.", "The resistivity times λ is 11.7 × 10⁻¹⁶ Ω m² along a, 13.5 along b and 13.5 along c, with a harmonic mean of 12.8."]}, "run_times": {"this_property": ["r²SCAN single point with band energies, 14 runs (13 atoms, 256 k-points): from 22 s (bands at 200 k-points) to 2.6 min (bands at 901 k-points) on 16 vCPUs, summing to 16 min.", "BoltzTraP2, band interpolation and Boltzmann transport, 4 runs (13 atoms, 8 bands): from 7 s (89 irreducible k-points) to 15 s (1,408 irreducible k-points) on 4 vCPUs (Intel Xeon), summing to 39 s.", "BoltzTraP2, band interpolation and Boltzmann transport (13 atoms, 8 bands, 4,508 irreducible k-points): 62 s on 32 vCPUs (Intel Xeon).", "Together these used 4.9 vCPU-hours."]}}